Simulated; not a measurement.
{"formula": "LiGaCl4", "space_group": "P2_1/c", "property": "surface energy and band edges", "of": {"face": "(0 1 0)", "termination": "2 Cl (out of GaCl3), with GaCl (out of GaCl3) at 0.91 Å, Cl at 1.17 Å, Li at 1.93 Å, Li at 2.18 Å, Cl at 2.95 Å, GaCl3 at 3.24 Å, GaCl3 at 4.15 Å and Cl at 4.44 Å beneath it as cut"}, "method": {"name": "r²SCAN on a slab, with HSE06 for the band edges that are marked so", "program": "dft", "known_error": "In our tests on ten faces, ionisation energies were on average 0.4 eV off in HSE06 and 0.8 in r²SCAN, and up to 1.1 and 1.7 too low (MgO), and seven faces' affinities 0.3 and 0.4 eV off on average, and up to 0.9 and 1.2; the surface energy is untested."}, "notes": ["The cut isn't flat, but goes round some atoms.", "The cut breaks 2.2 Li–Cl (2.59 Å) bonds per nm², for the two new faces together.", "The slab is bare and stoichiometric. A learned potential (PET-OMat) chose its cut and starting positions, from which r²SCAN relaxed it, with its middle held. A reconstruction may have been missed.", "The remaining notes are on the crystal's structure and ground state.", "The gap of a halide in r²SCAN is typically 25 to 35% too narrow, by our tests."], "caution": "Some of these results are doubtful; see the notes after them.", "values": {"surface_energy_J_per_m2": 0.05, "ionisation_energy_eV": 8.45, "electron_affinity_eV": 3.25, "ionisation_energy_hse06_eV": 9.05, "electron_affinity_hse06_eV": 2.99, "gap_at_face_eV": 5.19, "tensile_surface_stress_averaged_over_directions_N_per_m": 0.0, "outer_atoms_move_out_from_slab_middle_A": {"Cl": {"least": -0.1, "greatest": 0.03}}}, "structure": {"cell": {"a": 7.026, "b": 6.546, "c": 12.919, "beta": 92.95}, "sites": [["Li", "4e", 0.1488, 0.019, 0.3683], ["Ga", "4e", 0.2987, 0.1734, 0.6021], ["Cl", "4e", 0.0699, 0.1894, 0.1903], ["Cl", "4e", 0.1871, 0.6358, 0.0674], ["Cl", "4e", 0.3096, 0.1819, 0.9509], ["Cl", "4e", 0.432, 0.6767, 0.8086]], "relaxed_in": "r²SCAN", "starting_structure": "a calculated one from the Materials Project", "slab": {"atoms": 72, "thickness_A": 19.6, "surface_cell": {"a": 7.03, "b": 12.92, "gamma": 93.0}}}, "ground_state": {"method": "r²SCAN", "program": "dft", "energy_above_hull_meV_per_atom": 0, "magnetic_order": "none"}, "notes_on_the_results": {"notes": ["The face is weakly bound and r²SCAN lacks long-range dispersion forces, so its surface energy may be too low.", "Another cut of this face gives 0.11 J/m²."]}, "run_times": {"this_property": ["The learned potential PET-OMat, first guess at the structure, which DFT may not use (24 atoms): 16 s on 4 vCPUs (AMD EPYC).", "The learned potential PET-OMat, screening and relaxations of candidate slabs, 4 runs: from 80 s (at most 128 atoms, 1 face) to 12 min (at most 128 atoms, 13 faces) on 16 vCPUs (AMD EPYC), summing to 23 min.", "r²SCAN relaxation in a fixed cell, 10 runs (cell with vacuum): from 15 s (24 atoms, 9 k-points, 5 steps) to 69 s (72 atoms, 6 k-points, 8 steps) on 16 vCPUs (AMD EPYC), summing to 6.3 min.", "r²SCAN single point, 9 runs (cell with vacuum): from 15 s (48 atoms, 6 k-points) to 36 s (72 atoms, 8 k-points) on 16 vCPUs (AMD EPYC), summing to 3.5 min.", "r²SCAN single point, 9 runs: from 18 s (24 atoms, 4 k-points, cell with vacuum) to 42 s (24 atoms, 12 k-points, cell with vacuum) on 4 vCPUs (AMD EPYC), summing to 4.2 min.", "r²SCAN single point with band energies, 5 runs (cell with vacuum): from 42 s (48 atoms, 12 k-points, bands at 16 k-points) to 90 s (72 atoms, 6 k-points, bands at 17 k-points) on 16 vCPUs (AMD EPYC), summing to 5.3 min.", "r²SCAN single point with band energies, 2 runs (24 atoms, bands at 1 k-point): 16 s (8 k-points) and 19 s (18 k-points) on 4 vCPUs (AMD EPYC).", "HSE06 single point, 6 runs: from 17 s (24 atoms, 8 k-points) to 48 s (48 atoms, 2 k-points, cell with vacuum) on 16 vCPUs (AMD EPYC), summing to 3.4 min.", "Together these used 11 vCPU-hours.", "These runs were for 5 cuts of its faces together."]}}